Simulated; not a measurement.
{"formula": "La8As3PTe4", "space_group": "R-3m", "property": "relaxed structure and formation energy", "method": {"name": "r²SCAN+rVV10", "program": "dft"}, "notes": ["A learned potential took the relaxation's first steps, and DFT finished it. No distortion of lower symmetry was looked for, except any that an order of spins or orbitals brings, so the crystal may be unstable against one.", "The values with spin–orbit coupling rest on a further run, with no atom moved. All the others leave it out.", "The hull is built from a list of measured and predicted phases of these elements, in the same method. Most of those were relaxed by a learned potential and then loosely by DFT, which in a few left the potential's cell as it was.", "The states at the Fermi level are averaged over about 0.1 eV.", "A label such as La1 counts that element's sites, in the structure's order.", "The formation energy is relative to double hcp La, grey As, black P (measured enthalpies usually start from red P or else from white P, which lies higher) and trigonal Te.", "Our list of phases has no other structure of this formula, so none was compared."], "values": {"formation_energy_eV_per_atom": -1.907, "energy_above_hull_meV_per_atom": 1, "cohesive_energy_eV_per_atom": 5.44, "band_gap_eV": 0.0, "states_at_fermi_level_per_eV_per_atom": 0.43, "unenhanced_sommerfeld_coefficient_mJ_per_K2_per_mol_of_atoms": 1.02, "density_g_per_cm3": 6.23, "volume_Å3_per_atom": 31.25, "magnetic_order": "none", "formation_energy_with_spin_orbit_eV_per_atom": -1.905, "band_gap_with_spin_orbit_eV": 0.0, "states_at_fermi_level_with_spin_orbit_per_eV_per_atom": 0.43, "dimensions_of_bonding": 3, "is_polar": false, "nearest_neighbours_Å": {"La–P": 3.0, "La–As": 3.04, "La–Te": 3.27}, "neighbours": {"La1": "3 As at 3.04 Å and 3 Te at 3.27 Å [LaAs₃Te₃ octahedron, angles 85 to 93°]", "La2": "1 P at 3.00 Å, 2 As at 3.04 Å and 3 Te (2 at 3.27 and 1 at 3.30 Å) [LaPAs₂Te₃ octahedron, angles 84 to 94°]", "As": "6 La at 3.04 Å", "P": "6 La at 3.00 Å", "Te1": "6 La at 3.30 Å", "Te2": "6 La at 3.27 Å"}, "lowest_mixture_of_other_formulas": [{"formula": "La2AsTe", "space_group": "R-3m", "share_of_atoms": 0.75, "formation_energy_eV_per_atom": -1.906, "structure_is_from": "Alexandria"}, {"formula": "La2PTe", "space_group": "R-3m", "share_of_atoms": 0.25, "formation_energy_eV_per_atom": -1.913, "structure_is_from": "Alexandria"}], "energy_above_that_mixture_meV_per_atom": 1}, "structure": {"cell": {"a": 8.816, "c": 22.286}, "sites": [["La", "6c", 0, 0, 0.2412], ["La", "18h", 0.1647, 0.8353, 0.5737], ["As", "9d", 0.5, 0, 0.5], ["P", "3b", 0, 0, 0.5], ["Te", "3a", 0, 0, 0], ["Te", "9e", 0.5, 0, 0]], "relaxed_in": "r²SCAN+rVV10", "before_relaxation": {"source": "a calculated one from the Alexandria database", "space_group": "R-3m", "cell": {"a": 8.841, "c": 22.366}, "sites": [["La", "6c", 0, 0, 0.2413], ["La", "18h", 0.1643, 0.8357, 0.5736], ["As", "9d", 0.5, 0, 0.5], ["P", "3b", 0, 0, 0.5], ["Te", "3a", 0, 0, 0], ["Te", "9e", 0.5, 0, 0]]}}, "notes_on_the_results": {"notes": ["Through its 3 As and 3 Te, La1 shares edges with 12 La, and corners with 6 La (La–As/Te–La 180°). Through its 2 As, 1 P and 3 Te, La2 shares edges with 12 La, and corners with 6 La (La–P/As/Te–La 180°).", "The relaxed crystal is itself among the listed phases, one from Alexandria.", "No lower state came from starting with parallel spins."], "on_the_method": {"known_error": "On compounds with a large volume per atom in our tests, it missed measured formation enthalpies by 0.06 eV per atom and volumes by 1.7% on average. Its competing phases and elements may have used any of our builds. Put on one zero, their energies agreed within 0.13 meV per atom in nine of ten, but about one magnetic run in fifty ended in another state."}}, "run_times": {"relaxation_and_ground_state": ["The learned potential PET-MAD, first guess at the structure, which DFT may not use (16 atoms): 16 s on 4 vCPUs (AMD EPYC).", "r²SCAN+rVV10 single point, 2 runs (16 atoms): 19 s (4×4×4 k-mesh, light settings) and 32 s (25 k-points, spin-polarised) on 4 vCPUs (AMD EPYC).", "r²SCAN+rVV10 single point, 3 runs (16 atoms): from 11 s (4×4×4 k-mesh, spin-polarised, light settings) to 22 s (432 k-points) on 16 vCPUs (AMD EPYC), summing to 48 s.", "r²SCAN+rVV10 relaxation (16 atoms, 108 k-points, 4 steps): 14 s on 16 vCPUs (AMD EPYC).", "r²SCAN+rVV10 single point with band energies (16 atoms, 98 k-points, bands at 60 k-points): 20 s on 16 vCPUs (AMD EPYC).", "r²SCAN+rVV10 single point with density of states (16 atoms, 50 k-points, 400-point k-mesh for the density of states): 13 s on 16 vCPUs (AMD EPYC).", "r²SCAN+rVV10+SOC single point with density of states (16 atoms, 50 k-points, 400-point k-mesh for the density of states): 59 s on 16 vCPUs (AMD EPYC).", "Together these used 46 vCPU-minutes."]}}